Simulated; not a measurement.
{"formula": "BaAgF4", "space_group": "C2/c", "property": "relaxed structure and formation energy", "method": {"name": "r²SCAN", "program": "dft", "known_error": "On oxides and halides in our tests, it missed measured formation enthalpies by 0.07 eV per atom and volumes by 1% on average. Its competing phases and elements may have used any of our builds. Put on one zero, their energies agreed within 0.13 meV per atom in nine of ten, but about one magnetic run in fifty ended in another state."}, "notes": ["The hull is built from a list of measured and predicted phases of these elements, in the same method. Most of those were relaxed by a learned potential and then loosely by DFT, which in a few left the potential's cell as it was.", "In our tests the cohesive energies of 22 transition metals missed by 0.4 eV per atom on average, and a compound carries its elements' errors in proportion.", "A label such as F1 counts that element's sites, in the structure's order.", "The formation energy is relative to fcc Ag, bcc Ba and F₂ molecules.", "r²SCAN can choose the wrong magnetic order, or give one to a crystal that really has none."], "caution": "Some of these results are doubtful; see the notes after them.", "structure": {"cell": {"a": 10.943, "b": 4.764, "c": 7.81, "beta": 105.99}, "sites": [["Ag", "4c", 0.25, 0.25, 0], ["Ba", "4e", 0, 0.2572, 0.25], ["F", "8f", 0.0501, 0.2474, 0.9341], ["F", "8f", 0.2444, 0.0943, 0.3365]], "relaxed_in": "r²SCAN", "before_relaxation": {"source": "a calculated one from the Alexandria database", "space_group": "C2/c", "cell": {"a": 12.347, "b": 4.681, "c": 7.81, "beta": 105.98}, "sites": [["Ag", "4c", 0.25, 0.25, 0], ["Ba", "4e", 0, 0.2371, 0.25], ["F", "8f", 0.0655, 0.2721, 0.9444], ["F", "8f", 0.2148, 0.0984, 0.3257]]}}, "values": {"formation_energy_eV_per_atom": -2.721, "energy_above_hull_meV_per_atom": 43, "cohesive_energy_eV_per_atom": 4.12, "band_gap_eV": 1.15, "gap_is_direct": false, "least_direct_gap_eV": 2.0, "density_g_per_cm3": 5.45, "volume_Å3_per_atom": 16.31, "magnetic_order": "ferromagnetic", "kind_of_order_is_decided_in_this_method": false, "net_moment_μB_per_formula_unit": 1.0, "dimensions_of_bonding": 3, "is_polar": false, "nearest_neighbours_Å": {"Ag–F": 2.07, "Ba–F": 2.67}, "neighbours": {"Ag": "6 F (2 at 2.07, 2 at 2.10 and 2 at 2.75 Å)", "Ba": "8 F at 2.67 to 2.78 Å [2 more F at 3.45 Å]", "F1": "1 Ag at 2.10 Å and 3 Ba (1 at 2.67, 1 at 2.74 and 1 at 2.78 Å)", "F2": "2 Ag at 2.07 and 2.75 Å and 1 Ba at 2.69 Å"}, "shortest_distances_of_other_pairs_Å": {"Ag–Ba": 3.72}, "lowest_mixture_of_other_formulas": [{"formula": "AgF2", "space_group": "Pbca", "share_of_atoms": 0.5, "formation_energy_eV_per_atom": -1.328, "structure_is_from": "the Materials Project"}, {"formula": "BaF2", "space_group": "Fm-3m", "share_of_atoms": 0.5, "formation_energy_eV_per_atom": -4.183, "structure_is_from": "the Materials Project"}], "energy_above_that_mixture_meV_per_atom": 35}, "notes_on_the_results": {"notes": ["DFT reaches this structure both by itself and after a learned potential has taken the relaxation's first steps. No distortion of lower symmetry was looked for, except any that an order of spins or orbitals brings, so the crystal may be unstable against one.", "Through its 6 F, Ag shares edges with 4 Ba, and corners with 4 Ag (Ag–F–Ag 143°) and 2 Ba. Through its 8 F, Ba shares edges with 4 Ag and 6 Ba, and corners with 2 Ag.", "The crystal lies 43 meV per atom above another structure of this formula, one from OQMD in space group I4/mcm. That structure has a formation energy of −2.764 eV per atom and 17.7 Å³ per atom, and is listed with 12 atoms in its primitive cell. On its own mesh of k-points, that structure's gap is 1.1 eV in r²SCAN (a full calculation may find another magnetic order, and a gap that differs by about 1 eV).", "The magnetic order is undecided, since the lowest states are too close to rank with confidence.", "The band gap runs from the top of the valence bands at the zone-boundary point k = (1, 0, 0) in the majority spin to the bottom of the conduction bands at the zone-boundary point k = (0.5, 0.5, 0) in the other. The least direct gap within one spin lies at the zone-boundary point k = (1, 0, 0). Here k is in the reciprocal axes of the conventional cell.", "Without a U, the gap in r²SCAN of a compound with moments on an open d shell can be several times too narrow."]}, "run_times": {"relaxation_and_ground_state": ["The learned potential PET-MAD, first guess at the structure, which DFT may not use (12 atoms): 21 s on 4 vCPUs (Intel Xeon).", "r²SCAN single point, 10 runs: from 8 s (12 atoms, 50 k-points, light settings) to 21 s (24 atoms, 25 k-points, spin-polarised, light settings) on 4 vCPUs (AMD EPYC), summing to 2.1 min.", "r²SCAN single point, 17 runs (spin-polarised): from 5 s (24 atoms, 30 k-points, light settings) to 76 s (48 atoms, 64 k-points) on 16 vCPUs (AMD EPYC), summing to 4.8 min.", "r²SCAN relaxation, 5 runs (spin-polarised): from 5 s (12 atoms, 30 k-points, 2 steps) to 21 s (24 atoms, 24 k-points, 9 steps) on 16 vCPUs (AMD EPYC), summing to 60 s.", "r²SCAN single point with band energies, 2 runs (12 atoms, 256 k-points, spin-polarised): 13 s (bands at 22 k-points) and 21 s (bands at 86 k-points) on 16 vCPUs (AMD EPYC).", "Together these used 1.9 vCPU-hours."]}}